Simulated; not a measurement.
{"formula": "Te", "space_group": "R-3m", "property": "refractive index and optical absorption", "method": {"name": "r²SCAN with spin–orbit coupling, by independent particles, without excitons, local fields or phonons", "program": "dft"}, "notes": ["Optical spectrum by independent particles, in the DFT code with r²SCAN and spin–orbit coupling, on the structure that r²SCAN+rVV10 relaxed, without excitons, local fields or phonons. Each transition is smeared by 0.1 eV, which limits how well an onset is placed.", "The remaining notes are on the crystal's structure and ground state.", "The ground state's two gaps alone don't show whether spin–orbit coupling has inverted the bands.", "With spin–orbit coupling a gap in r²SCAN+rVV10 is usually too narrow, unless the bands are inverted, so it needn't be nearer the real one than the gap without."], "caution": "Some of these results are doubtful; see the notes after them.", "values": {"refractive_index_at_589_nm": null, "onset_of_direct_absorption_at_1_per_μm_eV": null}, "structure": {"cell": {"a": 4.192, "c": 20.224}, "sites": [["Te", "3a", 0, 0, 0], ["Te", "6c", 0, 0, 0.2428]], "relaxed_in": "r²SCAN+rVV10", "starting_structure": "a calculated one from the Open Quantum Materials Database"}, "ground_state": {"method": "r²SCAN+rVV10", "program": "dft", "energy_above_hull_meV_per_atom": 88, "magnetic_order": "none"}, "notes_on_the_results": {"notes": ["Since the spectrum couldn't be moved to HSE06's gap, none of the figures in these notes is given as a value.", "The coupling has inverted r²SCAN's bands, as their symmetry shows, so the gap has closed and opened again. A shift would move such a gap the wrong way. So the spectrum isn't moved to HSE06's gap. r²SCAN's least direct gap is 0.07 eV with the coupling and 0.34 without, and its band gap 0.07 and 0.34.", "Averaged over polarisations, absorption reaches 1 per μm (10⁴ cm⁻¹) at 0.30 eV, which is 0.24 eV above the band gap of 0.07 eV, and 10 per μm at 0.78 eV. At 589 nm (2.10 eV) it is 106 per μm.", "Some polarisation reaches 1 per μm at 0.28 eV, and at 0.37 eV all of them do, a spread of 0.09 eV. By axis, it is first reached at 0.28 eV across c and 0.37 eV along c.", "Up to 7 eV, the mean ε₂, smoothed by 0.1 eV, has peaks of 51 at 1.8 eV and 3.4 at 5.6 eV.", "With the ions held, the mean permittivity is 46.20 in the static limit, for a long-wave index of 6.80 and a birefringence of 0.798. At 589 nm the mean refractive index is 5.20 (4.59 across c and 6.25 along c), with a birefringence of 1.666. That photon's energy lies above the direct gap, so the index there is the real part of a complex one, and can change fast with the wavelength. The mean index doesn't rise from 656 nm to 486, where it is 5.68 and 3.04, so it has no Abbe number.", "Sunlight (AM1.5G) offers 69.0 mA/cm² above the band gap of 0.07 eV, of which a film 500 nm thick on a mirror, with no reflection at its front, absorbs 68.5. With only the radiative loss of a perfect absorber with that gap, the film's efficiency would be 0.1%.", "Without the coupling, by the same functional and shift, absorption would reach 1 per μm at 0.60 eV, which is 0.26 eV above its band gap of 0.34 eV; at 589 nm the absorption would be 99 per μm and the index 5.23; the film's efficiency would be 6.2%.", "Local fields would lower the index and the absorption most for light polarised perpendicular to its layers. With the coupling the unshifted direct gap is under 0.15 eV. In this sum one k-point at so narrow a gap stands for its whole cell of the mesh, or is missed, so the absorption near the edge and the permittivity can be out several times over.", "The remaining notes are on the crystal's structure and ground state.", "The crystal lies 88 meV per atom above another structure of this formula, a measured one (COD 9008580) in space group P3_221, whose strongest bonds, judged by their lengths, form chains.", "In r²SCAN+rVV10, a gap as narrow as this crystal's is often half the real one, or less."], "on_the_method": {"known_error": "Our tests don't cover a spectrum that fails its checks."}}, "run_times": {"this_property": ["r²SCAN single point, 2 runs (3 atoms): 4 s (108 k-points) and 6 s (392 k-points) on 4 vCPUs (Intel Xeon).", "r²SCAN single point with band energies, 4 runs (3 atoms, 256 k-points): from 6 s (bands at 19 k-points) to 14 s (bands at 46 k-points) on 4 vCPUs, summing to 34 s.", "HSE06 single point with band energies (3 atoms, 196 k-points, bands at 6 k-points): 21 s on 16 vCPUs (AMD EPYC).", "r²SCAN+SOC single point with band energies (3 atoms, 196 k-points, with a search for the band edges over many further k-points): 5 s on 16 vCPUs (Intel Xeon).", "r²SCAN+SOC ground state and band symmetries (3 atoms, 6×6×6 k-mesh): 8 s on 16 vCPUs (AMD EPYC).", "r²SCAN+SOC single point with independent-particle optics (3 atoms, 392 k-points, 25,088-point k-mesh for the optics, 86 bands): 2.3 min on 16 vCPUs (AMD EPYC).", "r²SCAN single point with independent-particle optics (3 atoms, 392 k-points, 25,088-point k-mesh for the optics, 43 bands): 27 s on 16 vCPUs (AMD EPYC).", "r²SCAN single point with independent-particle optics (3 atoms, 338 k-points, 169-point k-mesh for the optics, 43 bands, k·p interpolation between the k-points): 12 s on 4 vCPUs (AMD EPYC).", "Together these used 57 vCPU-minutes."]}}